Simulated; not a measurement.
{"material": "amorphous Ta₂O₅", "defect": "interstitial N", "method": "These results are calculated by density functional theory, in the hybrid HSE06 unless a key names another functional. The film is modelled by 6 periodic cells, with no surface, which were chosen from 8 for a low energy and a wide gap. First the learned potential PET-MAD-S 1.6 quenched them from the melt at about 70 K/ps, with springs to keep hot anions from pairing. r²SCAN then aged each by keeping whichever of over 100 local disturbances lowered it, and r²SCAN+rVV10 relaxed it to zero stress. Plain r²SCAN then relaxed its atoms once more. Each site is a random hollow of a cell. The film only relaxes about the defect, and isn't melted or annealed with it, so an impurity that was there during growth may be bonded otherwise. The search can move the defect by a bond or more, and to another place at each charge. Our plane-wave PAW DFT code relaxed each charge at fixed volume and spin, first in r²SCAN (500 eV) from distorted starts and from the neighbouring charges' structures, and then in HSE06 (450 eV) from the best of those, at Γ. Spin–orbit coupling and zero-point motion are left out. Charged cells have Kumagai and Oba's correction, and vertical levels that of Gake et al., both in our own code, with the film's dielectric constants from perturbation theory in r²SCAN, at Γ in one to three of its cells.", "known_error": "In our tests, mostly on vacancies, H and main-group guests in oxides and nitrides, a site's thermodynamic level in HSE06 moved by 0.05 eV in VASP at the same structures (root mean square), by 0.2 in a cell four times as large, and by 0.2 with 60% more starts, which moved a mean of six sites by 0.1. Most hardly moved, and a few by 1 eV or more. Those starts moved HSE06's vertical levels by 0.4 eV, and formation energies in both HSE06 and r²SCAN by 0.2, apart from two sites in Si₃N₄. Where we compared them, HSE06's gaps of such cells lay from about 1.5 eV under measured ones (SiO₂ and AlN) to about 1 over (Nb₂O₅), so whether a level near an edge is in a real film's gap isn't settled.", "check_against_measurements": "In HSE06, eleven vertical levels in amorphous oxides were 0.9 eV from measured absorption, photoemission and detrapping energies (root mean square), which misses our bar of 0.6, though an absorption also has the attraction that these leave out. The error in a change was 1.2 eV, against 2.1 for predicting none. HSE06's thermodynamic levels in two silicate glasses failed against redox potentials in melts: under 80% of pairs were in order, and changes were worse than predicting none. A melt compensates each charge and these cells don't, and the errors follow the defect's charge, by about 1 eV for each unit.", "definitions": "A level is the Fermi level at which two relaxed charges are equal in energy, whatever barrier lies between them. A vertical level keeps the atoms of its first charge, and has no attraction between electron and hole. Each method's edges are its own highest filled and lowest empty levels of the same cell with nothing added. They can be tail states, and they and the film's own traps can lie on the miscoordinated atoms that a fast quench leaves. U is the level at which a charge gains an electron less that at which it loses one. It is given only at sites where every carrier is on or beside the defect, so its mean needn't be the difference of the mean levels. A carrier counts as spread if under about half of it lies in a sphere of 15 atoms' volume. So small a cell can't hold a shallow, hydrogen-like state. A state with no unpaired electron is spin-restricted. Each method has its own state of each charge, which is the lowest that it found, except that one with a spread carrier has to be 0.7 eV lower to count, and one with a carrier trapped elsewhere 0.5 eV. Charges that weren't tried can be lower, as the film itself can trap further carriers. A bond is any contact within 0.45 Å of the covalent radii's sum that no third atom bridges at over 80°. Formation energies have the Fermi level at the method's own valence edge, and exchange atoms with N₂ molecules. They leave out what the glass itself gained, where undoing the defect shows a gain. An atom's spin or share is that in its Voronoi cell.", "charges_tried": ["+1", "0", "−1", "−2", "−3"], "site": "4 of 6", "place_angstrom": [6.38, 2.98, 9.11], "the_host_cells_atoms_by_number_of_bonds_in_r2scan": {"O": {"2": 60, "3": 15}, "Ta": {"4": 1, "5": 14, "6": 14, "7": 1}}, "structure_before_relaxing_made_from_the_r2scan_host": {"lattice_angstrom": [[11.385, -0.149, 0.019], [-0.15, 11.592, -0.033], [0.018, -0.032, 11.585]], "positions_angstrom": {"O1": [10.08, 2.67, 7.03], "O2": [6.6, 0.81, 3.03], "O3": [1.36, 6.99, 7.25], "O4": [3.78, 0.42, 7.86], "O5": [0.48, 7.33, 9.8], "O6": [8.26, 4.22, 11.68], "O7": [0.49, 2.14, 9.58], "O8": [6.89, 9.37, 9.47], "O9": [7.6, 3.61, 7.08], "O10": [2.51, 10.36, 0.51], "O11": [4.69, 9.65, 7.81], "O12": [7.02, 8.35, 1.96], "O13": [11.04, 9.82, 5.12], "O14": [7.84, -1.3, 3.63], "O15": [6.18, 9.3, 5.57], "O16": [6.3, 3.47, 1.63], "O17": [4.39, 12.11, 4.33], "O18": [3.3, 6.65, 11.03], "O19": [7.62, 5.57, 5.23], "O20": [2.9, 8.93, 9.8], "O21": [3.16, 3.26, 3.51], "O22": [10.96, 4.2, 2.57], "O23": [5.86, 11.61, 6.14], "O24": [5.0, 9.76, 3.15], "O25": [5.49, 5.91, 6.39], "O26": [0.71, 3.21, 4.6], "O27": [2.99, 5.38, 8.45], "O28": [10.39, 6.23, 0.28], "O29": [1.05, 8.03, 0.74], "O30": [7.23, 1.32, 10.94], "O31": [9.91, 0.61, 10.91], "O32": [1.83, 5.92, 3.08], "O33": [3.13, 7.97, 2.15], "O34": [2.7, 1.44, 5.53], "O35": [10.83, 11.57, 8.2], "O36": [8.93, 3.02, 9.53], "O37": [5.44, 6.15, 1.56], "O38": [9.92, 4.56, 5.12], "O39": [10.57, 9.06, 7.38], "O40": [4.81, 8.71, 12.05], "O41": [4.74, -0.13, -0.85], "O42": [8.76, 2.34, 4.22], "O43": [1.4, 4.73, 10.34], "O44": [5.26, 4.44, 10.68], "O45": [5.44, 7.28, 4.06], "O46": [7.19, 8.03, 7.38], "O47": [10.53, 6.99, 5.65], "O48": [8.61, 5.39, 2.57], "O49": [8.7, 2.24, 1.59], "O50": [7.46, 10.57, 0.38], "O51": [10.63, 3.26, 0.09], "O52": [1.69, 3.47, 1.33], "O53": [5.51, 6.9, 9.08], "O54": [4.97, 2.94, 6.67], "O55": [10.93, 4.89, 8.23], "O56": [8.29, 5.77, 8.56], "O57": [1.56, 8.15, 4.63], "O58": [6.59, 11.63, 8.61], "O59": [1.82, 9.71, 7.11], "O60": [1.99, 11.42, 9.68], "O61": [3.05, 2.33, 10.8], "O62": [9.18, 7.98, 10.01], "O63": [1.12, 0.97, 0.16], "O64": [9.67, 8.7, 1.1], "O65": [7.14, 6.5, 11.04], "O66": [0.72, 9.73, 2.76], "O67": [3.63, 1.03, 1.75], "O68": [6.24, 3.42, 4.28], "O69": [1.26, 0.86, 3.19], "O70": [10.63, 0.6, 5.22], "O71": [8.32, 10.63, 6.8], "O72": [10.82, 6.96, 3.08], "O73": [11.19, 9.85, 10.6], "O74": [8.25, 7.74, 4.51], "O75": [9.77, 11.05, 2.4], "Ta76": [10.14, 10.75, 6.67], "Ta77": [4.39, 1.2, 6.33], "Ta78": [9.17, 4.08, 8.09], "Ta79": [6.02, 10.81, 4.24], "Ta80": [3.07, 0.58, 0.01], "Ta81": [1.41, 4.15, 3.03], "Ta82": [7.3, 2.46, 2.95], "Ta83": [11.18, 10.98, 3.55], "Ta84": [1.27, 3.03, 11.06], "Ta85": [6.26, 4.25, 5.96], "Ta86": [4.24, 5.78, 9.75], "Ta87": [8.92, 2.14, 11.29], "Ta88": [6.42, 4.98, 0.48], "Ta89": [9.8, 4.78, 1.17], "Ta90": [3.02, 1.44, 3.56], "Ta91": [6.43, 11.18, 10.41], "Ta92": [1.08, 5.91, 8.8], "Ta93": [5.16, 7.96, 2.25], "Ta94": [10.33, 2.7, 5.2], "Ta95": [8.29, 9.75, 1.81], "Ta96": [1.19, 7.81, 2.8], "Ta97": [0.49, 8.29, 6.22], "Ta98": [10.72, 8.1, 11.14], "Ta99": [2.96, 10.22, 8.42], "Ta100": [6.54, 9.98, 7.49], "Ta101": [7.51, 7.32, 9.38], "Ta102": [2.94, 8.55, 11.71], "Ta103": [0.22, 0.26, 10.04], "Ta104": [6.63, 7.31, 5.51], "Ta105": [9.4, 6.22, 4.26], "N106": [6.38, 2.98, 9.11]}}, "gap_in_hse06_ev": 5.05, "gap_in_r2scan_ev": 3.94, "levels": [{"charges": "+1/0", "above_valence_edge_in_hse06_ev": 2.38, "below_conduction_edge_in_hse06_ev": 2.67, "above_valence_edge_in_r2scan_ev": 1.46}, {"charges": "0/−1", "above_valence_edge_in_hse06_ev": 2.99, "below_conduction_edge_in_hse06_ev": 2.07, "above_valence_edge_in_r2scan_ev": 2.17}, {"charges": "−1/−2", "above_valence_edge_in_hse06_ev": 3.44, "below_conduction_edge_in_hse06_ev": 1.62, "above_valence_edge_in_r2scan_ev": 2.51}, {"charges": "−2/−3", "above_valence_edge_in_hse06_ev": 2.78, "below_conduction_edge_in_hse06_ev": 2.28, "above_valence_edge_in_r2scan_ev": 2.06}, {"charges": "−1/−3", "above_valence_edge_in_hse06_ev": 3.11, "below_conduction_edge_in_hse06_ev": 1.95, "above_valence_edge_in_r2scan_ev": 2.28}], "vertical_levels": [{"from_charge": "+1", "to_charge": "0", "above_valence_edge_in_hse06_ev": 4.34, "below_conduction_edge_in_hse06_ev": 0.71}, {"from_charge": "0", "to_charge": "+1", "above_valence_edge_in_hse06_ev": 0.82, "below_conduction_edge_in_hse06_ev": 4.23}, {"from_charge": "0", "to_charge": "−1", "above_valence_edge_in_hse06_ev": 4.56, "below_conduction_edge_in_hse06_ev": 0.5}, {"from_charge": "−1", "to_charge": "0", "above_valence_edge_in_hse06_ev": 0.69, "below_conduction_edge_in_hse06_ev": 4.36}, {"from_charge": "−2", "to_charge": "−1", "above_valence_edge_in_hse06_ev": 0.62, "below_conduction_edge_in_hse06_ev": 4.43}, {"from_charge": "−2", "to_charge": "−3", "above_valence_edge_in_hse06_ev": 4.54, "below_conduction_edge_in_hse06_ev": 0.51}, {"from_charge": "−3", "to_charge": "−2", "above_valence_edge_in_hse06_ev": 1.32, "below_conduction_edge_in_hse06_ev": 3.73}], "u_by_charge_in_hse06_ev": {"0": 0.6, "−1": 0.45, "−2": -0.66}, "states_in_hse06": [{"charge": "+1", "unpaired_electrons": 0, "carriers": "on or beside the defect", "lowest_of_the_charges_tried_at_fermi_levels": "below 2.38 eV", "formation_energy_in_hse06_ev": 1.04, "formation_energy_in_r2scan_ev": 1.71, "correction_included_in_hse06_ev": 0.11, "bonds_of_the_added_N": "O at 1.21, Ta at 2.19, Ta at 2.29 Å", "new_bonds_between_anions": ["O25–N106 at 1.21 Å"], "other_minima": [{"uncorrected_energy_over_this_in_hse06_ev": 0.06, "unpaired_electrons": 0}], "unpaired_electrons_tried_in_either_method": [0, 2], "starts": {"HSE06": 2, "r²SCAN": 26}, "largest_force_ev_per_angstrom": 0.015, "relaxed_positions_of_atoms_that_moved_over_0.15_angstrom": {"O9": [7.61, 3.42, 7.09], "O17": [4.28, 12.02, 4.24], "O19": [6.75, 5.79, 6.05], "O22": [10.92, 4.58, 2.72], "O25": [4.45, 5.13, 6.81], "O26": [0.6, 3.35, 4.61], "O27": [2.83, 5.47, 8.68], "O34": [2.52, 1.22, 5.43], "O38": [9.61, 4.49, 5.07], "O39": [10.52, 8.96, 7.28], "O42": [8.83, 2.19, 4.15], "O43": [1.2, 4.73, 10.41], "O47": [10.73, 6.83, 5.47], "O48": [8.6, 5.44, 2.42], "O52": [1.56, 3.56, 1.39], "O54": [4.8, 2.68, 6.52], "O66": [0.9, 9.85, 2.8], "O68": [6.47, 3.43, 4.39], "O69": [1.15, 0.99, 3.13], "O72": [10.98, 7.12, 2.94], "O74": [8.41, 7.35, 4.39], "Ta77": [4.21, 0.98, 6.25], "Ta85": [6.16, 4.0, 6.13], "Ta96": [1.36, 7.94, 2.82], "Ta104": [6.88, 7.52, 5.38], "Ta105": [9.79, 6.03, 3.98], "N106": [5.04, 4.82, 7.82]}}, {"charge": "0", "unpaired_electrons": 1, "carriers": "on or beside the defect", "lowest_of_the_charges_tried_at_fermi_levels": "above 2.38 eV and below 2.99 eV", "formation_energy_in_hse06_ev": 3.42, "formation_energy_in_r2scan_ev": 3.17, "bonds_of_the_added_N": "O at 1.31, Ta at 2.13, Ta at 2.17 Å", "new_bonds_between_anions": ["O56–N106 at 1.31 Å"], "atoms_with_most_spin": [{"atom": "N106", "spin": 0.62}, {"atom": "O56", "spin": 0.3, "from_the_added_atom_angstrom": 1.3, "bonds": "N at 1.31, Ta at 2.03 Å"}], "other_minima": [{"uncorrected_energy_over_this_in_hse06_ev": 0.43, "unpaired_electrons": 1}], "unpaired_electrons_tried_in_either_method": [1, 3], "starts": {"HSE06": 2, "r²SCAN": 26}, "largest_force_ev_per_angstrom": 0.012, "relaxed_positions_of_atoms_that_moved_over_0.15_angstrom": {"O1": [10.01, 2.44, 7.01], "O2": [6.73, 0.76, 2.93], "O5": [0.36, 7.24, 9.81], "O6": [8.22, 4.37, 11.62], "O17": [4.51, 12.23, 4.28], "O19": [7.52, 5.54, 5.07], "O34": [2.7, 1.29, 5.49], "O36": [9.01, 3.14, 9.39], "O38": [9.78, 4.46, 5.48], "O42": [8.87, 2.33, 4.08], "O47": [10.71, 6.85, 5.63], "O49": [8.73, 2.47, 1.46], "O55": [11.09, 4.76, 8.13], "O56": [8.8, 6.04, 7.41], "O65": [7.03, 6.6, 11.07], "O68": [6.34, 3.3, 4.26], "O74": [8.38, 7.69, 4.69], "Ta78": [9.29, 4.11, 7.76], "Ta87": [8.96, 2.3, 11.07], "Ta101": [7.36, 7.53, 9.51], "N106": [8.3, 5.85, 8.6]}}, {"charge": "−1", "unpaired_electrons": 0, "carriers": "on or beside the defect", "lowest_of_the_charges_tried_at_fermi_levels": "above 2.99 eV and below 3.11 eV", "formation_energy_in_hse06_ev": 6.4, "formation_energy_in_r2scan_ev": 5.35, "correction_included_in_hse06_ev": -0.01, "bonds_of_the_added_N": "O at 1.49, Ta at 2.09, Ta at 2.14, Ta at 2.32 Å", "new_bonds_between_anions": ["O53–N106 at 1.49 Å"], "other_minima": [{"uncorrected_energy_over_this_in_hse06_ev": 0.07, "unpaired_electrons": 0}], "unpaired_electrons_tried_in_either_method": [0, 2], "starts": {"HSE06": 2, "r²SCAN": 27}, "largest_force_ev_per_angstrom": 0.023, "relaxed_positions_of_atoms_that_moved_over_0.15_angstrom": {"O2": [6.64, 1.06, 3.24], "O5": [0.33, 7.19, 9.81], "O6": [8.08, 4.42, 11.69], "O9": [7.7, 3.7, 7.21], "O12": [7.01, 8.44, 1.78], "O14": [7.81, -1.21, 3.51], "O16": [6.21, 3.59, 1.81], "O18": [3.45, 6.73, 10.72], "O19": [7.74, 5.78, 5.59], "O20": [2.8, 8.98, 9.69], "O24": [5.02, 9.92, 3.02], "O25": [5.33, 6.09, 5.89], "O27": [3.02, 5.14, 8.5], "O28": [10.24, 6.21, 0.42], "O34": [2.78, 1.63, 5.52], "O40": [4.74, 8.79, 11.92], "O42": [8.93, 2.33, 4.16], "O44": [5.04, 4.26, 10.83], "O45": [5.53, 7.51, 3.88], "O48": [8.59, 5.19, 2.8], "O49": [8.64, 2.52, 1.59], "O52": [1.61, 3.33, 1.36], "O53": [5.33, 6.93, 8.42], "O55": [11.17, 4.75, 8.13], "O56": [8.66, 5.78, 8.61], "O62": [8.95, 7.83, 10.1], "O65": [6.53, 6.46, 10.71], "O68": [6.5, 3.62, 4.57], "O73": [11.04, 9.77, 10.53], "O74": [8.26, 7.73, 4.32], "Ta82": [7.34, 2.72, 3.12], "Ta85": [6.26, 4.51, 6.26], "Ta86": [4.42, 5.62, 9.59], "Ta88": [6.24, 4.96, 0.5], "Ta89": [9.69, 4.7, 1.26], "Ta93": [5.13, 8.1, 2.11], "Ta98": [10.53, 7.98, 11.07], "Ta101": [7.35, 7.11, 9.13], "Ta102": [2.88, 8.49, 11.58], "Ta104": [6.65, 7.44, 5.36], "N106": [6.06, 5.64, 8.28]}}, {"charge": "−2", "unpaired_electrons": 1, "carriers": "on or beside the defect", "formation_energy_in_hse06_ev": 9.84, "formation_energy_in_r2scan_ev": 7.85, "correction_included_in_hse06_ev": 0.13, "bonds_of_the_added_N": "Ta at 2.13, Ta at 2.17, Ta at 2.18 Å", "atoms_with_most_spin": [{"atom": "N106", "spin": 0.83}, {"atom": "O53", "spin": 0.1, "from_the_added_atom_angstrom": 2.4, "bonds": "Ta at 1.85, Ta at 2.05 Å"}], "unpaired_electrons_tried_in_either_method": [1], "starts": {"HSE06": 2, "r²SCAN": 27}, "largest_force_ev_per_angstrom": 0.014, "relaxed_positions_of_atoms_that_moved_over_0.15_angstrom": {"O1": [10.31, 2.56, 7.05], "O2": [6.56, 1.03, 3.32], "O3": [1.46, 7.09, 7.33], "O5": [0.38, 7.2, 9.83], "O8": [6.89, 9.59, 9.42], "O9": [7.9, 3.58, 7.1], "O12": [7.0, 8.44, 1.81], "O14": [7.79, -1.21, 3.52], "O16": [6.26, 3.55, 1.82], "O17": [4.27, 12.0, 4.41], "O18": [3.37, 6.64, 10.85], "O19": [7.77, 5.75, 5.6], "O25": [5.41, 6.07, 6.12], "O28": [10.24, 6.23, 0.38], "O34": [2.82, 1.71, 5.55], "O36": [9.08, 3.03, 9.6], "O42": [8.93, 2.29, 4.2], "O44": [5.07, 4.37, 10.84], "O45": [5.53, 7.42, 3.95], "O48": [8.63, 5.23, 2.78], "O53": [5.35, 7.37, 9.04], "O54": [5.11, 2.98, 6.77], "O55": [11.27, 4.76, 8.12], "O56": [8.73, 5.71, 8.55], "O58": [6.51, 11.8, 8.55], "O62": [8.99, 7.83, 9.99], "O65": [6.87, 6.34, 10.83], "O68": [6.53, 3.59, 4.6], "O73": [11.06, 9.77, 10.52], "Ta78": [9.44, 4.0, 8.12], "Ta82": [7.33, 2.66, 3.17], "Ta85": [6.37, 4.44, 6.39], "Ta86": [4.52, 5.8, 9.58], "Ta92": [1.24, 5.89, 8.83], "Ta98": [10.5, 7.99, 11.02], "Ta101": [7.35, 6.97, 9.11], "Ta102": [2.89, 8.41, 11.6], "N106": [6.23, 5.27, 8.34]}}, {"charge": "−3", "unpaired_electrons": 0, "lowest_of_the_charges_tried_at_fermi_levels": "above 3.11 eV", "formation_energy_in_hse06_ev": 12.62, "formation_energy_in_r2scan_ev": 9.91, "correction_included_in_hse06_ev": 0.45, "bonds_of_the_added_N": "Ta at 1.80, Ta at 1.95 Å", "other_minima": [{"uncorrected_energy_over_this_in_hse06_ev": 0.11, "unpaired_electrons": 0}], "unpaired_electrons_tried_in_either_method": [0], "starts": {"HSE06": 2, "r²SCAN": 15}, "largest_force_ev_per_angstrom": 0.02, "relaxed_positions_of_atoms_that_moved_over_0.15_angstrom": {"O1": [10.43, 2.79, 7.11], "O2": [6.5, 1.0, 3.37], "O3": [1.43, 7.09, 7.41], "O9": [8.05, 3.63, 6.95], "O10": [2.52, 10.17, 0.34], "O12": [6.95, 8.42, 1.76], "O14": [7.75, -1.23, 3.48], "O17": [4.18, 11.85, 4.32], "O18": [2.84, 6.63, 10.47], "O19": [7.83, 5.76, 5.55], "O20": [2.93, 9.01, 9.67], "O22": [11.08, 4.28, 2.53], "O24": [4.99, 9.79, 2.97], "O25": [5.5, 6.02, 6.15], "O27": [2.96, 5.16, 8.32], "O40": [4.72, 8.36, 11.83], "O42": [8.96, 2.28, 4.18], "O43": [1.33, 4.61, 10.43], "O44": [5.03, 4.5, 10.93], "O45": [5.52, 7.37, 3.94], "O48": [8.69, 5.31, 2.68], "O49": [8.58, 2.14, 1.61], "O54": [5.04, 2.8, 6.24], "O55": [11.12, 5.02, 8.44], "O62": [9.07, 8.03, 10.09], "O67": [3.55, 0.85, 1.76], "O68": [6.6, 3.63, 4.48], "O74": [8.27, 7.75, 4.32], "Ta78": [9.43, 4.16, 8.17], "Ta80": [3.0, 0.37, 0.01], "Ta82": [7.34, 2.59, 3.14], "Ta85": [6.38, 4.31, 6.36], "Ta86": [4.64, 5.3, 9.18], "Ta92": [1.38, 5.99, 9.06], "Ta102": [2.88, 8.25, 11.48], "N106": [5.73, 4.26, 8.19]}}]}